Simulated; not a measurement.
{"formula": "CuInSeS", "space_group": "Cc", "property": "point defect", "of": {"defect": "Sn on In's site"}, "method": {"name": "r²SCAN supercell at one k-point, searched from several starting structures in PBEsol, corrected for its size, and set against HSE06's band edges", "program": "VASP 6.6.1, with our DFT code for the band edges and the permittivity, and pydefect 0.10.1 for the correction"}, "notes": ["Only the nearest neighbours are listed, so longer bonds may be left out.", "The remaining notes are on the crystal's structure and ground state.", "r²SCAN puts Cu's and Ag's filled d levels too high, so such a compound's gap is typically 0.6 to 1.1 eV too narrow, and can close."], "caution": "Some of these results are doubtful; see the notes after them.", "structure": {"cell": {"a": 8.006, "b": 8.007, "c": 6.958, "beta": 125.06}, "sites": [["Cu", "4a", 0, 0.1088, 0], ["In", "4a", 0.0193, 0.3709, 0.4992], ["Se", "4a", 0.3713, 0.1419, 0.2489], ["S", "4a", 0.401, 0.3873, 0.7497]], "relaxed_in": "r²SCAN", "starting_structure": "a calculated one from the Open Quantum Materials Database"}, "values": {"host_band_gap_eV": 1.0, "stable_charges": [1, 0], "further_charges_may_be_stable": true, "transition_levels": [{"charges": "+1/0", "above_valence_band_eV": null, "below_conduction_band_eV": null}], "formation_energy_with_fermi_level_at_valence_band_top_eV": {"+1": -0.23, "0": null}, "formation_energy_with_fermi_level_in_mid_gap_eV": 0.27, "growth_for_these_energies": {"favours_the_defect": "most", "chemical_potentials_from_elements_at_0_K_eV": {"Sn": -0.27, "In": -0.95}, "in_equilibrium_with": ["solid CuInS₂ from the Materials Project", "solid CuInSe₂ from the Materials Project", "solid SnSe from the Materials Project", "solid Cu₃SnS₄ from Alexandria"]}}, "ground_state": {"method": "r²SCAN", "program": "our DFT code", "energy_above_hull_meV_per_atom": 2, "magnetic_order": "none"}, "notes_on_the_results": {"notes": ["Charges from +1 to −1 were calculated, in a supercell of 48 atoms whose images lie 10.6 Å apart. There, at one mean-value k-point, away from Γ, VASP relaxed eleven defect structures with PBEsol, and then, with r²SCAN, the best at each charge that the defect held. A relaxation stops, often at its first step in the second functional, once it is predicted to gain under 4 meV more in the first or 8 meV in the second, and that gain is counted. One that runs out of steps may have up to 50 meV left. The size correction (after Kumagai and Oba) uses a static permittivity of 11.5 to 12.0 by axis, from our DFT code's perturbation theory with r²SCAN. That functional gives this crystal a direct gap of only 0.25 eV, so the permittivity is a rough one, from a coarse k-mesh that avoids the points of high symmetry.", "Aligned by the mean electrostatic potential, HSE06's valence-band top lies 0.63 eV below r²SCAN's, and its conduction-band bottom 0.11 eV above r²SCAN's, whose gap is 0.26 eV with the supercell's settings. Unless it is said below, a deep level stays put while those edges move, so its depth changes by that edge's shift.", "The level (+1/0) isn't settled: at a charge of 0, not every starting structure settled in the search for a distortion that traps its electron. It isn't known whether the defect can turn negative.", "At a charge of +1, it has 2 S at 2.49 Å and 2 Se at 2.60 Å, where In had 2 S at 2.51 Å and 2 Se at 2.60 Å.", "These energies put the crystal 2 meV per atom above its competing phases of other formulas, which is within the functional's error, so it is taken as level with them, which narrows the chemical potentials' range or fixes them.", "These further numbers aren't settled. By r²SCAN's own states, at +1, 0 and −1, (+1/0) lies 0.03 eV inside the conduction band.", "These numbers aren't settled, and are only for information. With the Fermi level at the valence-band top, the formation energy came out at 0.77 eV or less at a charge of 0. A bound isn't a run's energy, but that of the next charge with a weakly bound carrier added.", "With the Fermi level at the valence-band top, the formation energy is 2.10 eV at a charge of −1. By these runs that charge is never stable, and in a larger cell the defect may not keep it.", "With the Fermi level less than 0.23 eV above the valence-band top its energy is below zero, so it would form until it had pushed the Fermi level back."], "on_the_method": {"known_error": "Twenty donors' levels were 0.15 eV from measured ones on average, but the seven deeper than 0.1 eV were 0.4 off and the worst 1.4; formation energies were 0.5 eV off for Schottky and Frenkel pairs, nearly all in halides, and a like calculation of neutral oxygen vacancies was 0.8 eV off."}}, "run_times": {"this_property": ["Our DFT code, r²SCAN single point (8 atoms, 60 k-points): 11 s on 4 vCPUs (AMD EPYC).", "Our DFT code, HSE06 single point with band energies (8 atoms, 75 k-points, bands at 1 k-point): 77 s on 16 vCPUs (AMD EPYC).", "Our DFT code, r²SCAN single point with band energies (8 atoms, 5×5×5 k-mesh, bands at 4 k-points): 16 s on 4 vCPUs (AMD EPYC).", "Our DFT code, r²SCAN DFPT permittivity and Born charges with their ground state (8 atoms, 48 k-points): 2.9 min on 16 vCPUs (AMD EPYC).", "Our DFT code, r²SCAN DFPT Γ-point phonons with their ground state (8 atoms, 48 k-points): 13 min on 16 vCPUs (AMD EPYC).", "pydefect, finite-size charge corrections, 10 runs: 2 s each on 4 vCPUs (AMD EPYC), summing to 20 s.", "Its runs, timed or not, include those on the perfect crystal, and any on an element, but not those behind its hull of competing phases."]}}